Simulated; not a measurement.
{"formula": "C18H30Br2N6O8", "space_group": "P-1", "property": "refractive index and optical absorption", "method": {"name": "r²SCAN+rVV10 by independent particles, moved to HSE06's gap, without excitons, local fields, phonons or spin–orbit coupling", "program": "dft", "known_error": "In our tests on three crystals of molecules or rare-gas atoms the refractive index was 6 to 9% too high, partly because their relaxed cells are denser than the measured ones."}, "notes": ["Local fields, which are strong in a molecule or a molecular ion, would lower the index most along its bonds, and can halve the birefringence, though they hardly changed a carbonate's.", "The onsets rest on HSE06's gap, which is too narrow in such crystals, and leave out excitons, which lower a real edge and so take back much of that error, or reverse it. In our two tests, that gap lay 0.3 and 0.4 eV above the measured edge of absorption.", "Coordinates of k are in the reciprocal axes of the conventional cell.", "The remaining notes are on the crystal's structure and ground state.", "In a crystal of molecules, the gap in r²SCAN+rVV10 was typically 35 to 45% narrower than by G₀W₀ in our tests."], "values": {"refractive_index_at_long_wavelengths": 1.78, "electronic_permittivity": 3.17, "refractive_index_at_589_nm": 1.86, "refractive_index_at_589_nm_by_polarisation": {"at 51° from b": 1.55, "at 30° from c": 1.87, "at 38° from a": 2.11}, "birefringence_at_long_wavelengths": 0.432, "birefringence_at_589_nm": 0.566, "abbe_number": 9.2, "onset_of_direct_absorption_at_1_per_μm_eV": 2.95, "onset_above_band_gap_eV": 0.0, "onset_of_direct_absorption_at_10_per_μm_eV": 3.02, "direct_absorption_at_589_nm_per_μm": 0, "efficiency_of_an_ideal_solar_cell_0.5_μm_thick_by_direct_absorption_percent": 5.0}, "structure": {"cell": {"a": 5.724, "b": 9.152, "c": 11.604, "alpha": 107.74, "beta": 92.79, "gamma": 98.63}, "sites": [["C", "2i", 0.0239, 0.0396, 0.2457], ["C", "2i", 0.0662, 0.0747, 0.047], ["C", "2i", 0.0794, 0.9347, 0.6471], ["C", "2i", 0.1007, 0.3769, 0.7703], ["C", "2i", 0.1897, 0.3659, 0.6497], ["C", "2i", 0.2154, 0.8084, 0.8192], ["C", "2i", 0.2563, 0.8432, 0.6247], ["C", "2i", 0.3234, 0.7793, 0.7132], ["C", "2i", 0.3612, 0.8205, 0.5068], ["H", "2i", 0.0183, 0.9864, 0.5817], ["H", "2i", 0.0817, 0.6863, 0.2462], ["H", "2i", 0.0607, 0.1751, 0.0159], ["H", "2i", 0.0959, 0.4982, 0.8202], ["H", "2i", 0.1624, 0.9694, 0.2238], ["H", "2i", 0.1368, 0.4606, 0.3841], ["H", "2i", 0.2063, 0.3282, 0.8251], ["H", "2i", 0.2507, 0.0646, 0.0656], ["H", "2i", 0.2613, 0.7642, 0.8925], ["H", "2i", 0.2772, 0.4216, 0.269], ["H", "2i", 0.3386, 0.5329, 0.1105], ["H", "2i", 0.3999, 0.3687, 0.0527], ["H", "2i", 0.3931, 0.3185, 0.4569], ["H", "2i", 0.4459, 0.2352, 0.6784], ["H", "2i", 0.4565, 0.7052, 0.7006], ["O", "2i", 0.1085, 0.426, 0.5783], ["O", "2i", 0.258, 0.4022, 0.3464], ["O", "2i", 0.2886, 0.8763, 0.4303], ["O", "2i", 0.3162, 0.4282, 0.1174], ["N", "2i", 0.0452, 0.8974, 0.8384], ["N", "2i", 0.3645, 0.2807, 0.6205], ["N", "2i", 0.4597, 0.2614, 0.5118], ["Br", "2i", 0.436, 0.7913, 0.1058]], "relaxed_in": "r²SCAN+rVV10", "starting_structure": "a measured one from the Crystallography Open Database"}, "ground_state": {"method": "r²SCAN+rVV10", "program": "dft", "energy_above_hull_meV_per_atom": 189, "magnetic_order": "none"}, "notes_on_the_results": {"notes": ["Every transition is moved up by 0.84 eV, which makes the least direct gap 2.95 eV, as in HSE06. That is also its band gap, to within 0.02 eV.", "The transition across r²SCAN+rVV10's least direct gap, at the zone-boundary point k = (0, 0.5, 0), is weak: its Kane energy 2|p|²/m is 0.33 eV, as a mean over polarisations. The first transition at that point whose mean Kane energy is 1 eV or more lies 2.35 eV higher. But absorption is strong just above that gap, so the transition across the least direct gap doesn't describe the edge.", "Some polarisation reaches 1 per μm at 2.95 eV, and at 3.73 eV all of them do, a spread of 0.78 eV. The first polarisation lies at 40° from a and the last at 39° from b, 72° apart.", "Up to 10 eV, the mean ε₂, smoothed by 0.1 eV, has 7 peaks, of which the lowest in energy and the most prominent are 2.1 at 3.1 eV, 3.0 at 5.3 eV, 2.8 at 5.8 eV and 2.3 at 9.3 eV.", "Sunlight (AM1.5G) offers 2.2 mA/cm² above the band gap of 2.94 eV, of which a film 500 nm thick on a mirror, with no reflection at its front, absorbs 2.1. With only the radiative loss of a perfect absorber with that gap, a film's efficiency would be 5.0%.", "The remaining notes are on the crystal's structure and ground state.", "Its volume ends 7% smaller than in the measured structure from which it began. The calculation leaves out thermal and zero-point expansion."]}, "run_times": {"this_property": ["HSE06 single point with band energies (64 atoms, 20 k-points, bands at 6 k-points): 60 s on 32 vCPUs (Intel Xeon).", "r²SCAN+rVV10 single point with independent-particle optics (64 atoms, 36 k-points, 18-point k-mesh for the optics, 242 bands, k·p interpolation between the k-points): 44 s on 16 vCPUs (Intel Xeon).", "r²SCAN+rVV10 single point with independent-particle optics (64 atoms, 36 k-points, 1 k-point for the optics, 81 empty bands): 46 s on 16 vCPUs (Intel Xeon).", "Together these used 56 vCPU-minutes."]}}